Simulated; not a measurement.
{"material": "amorphous Ta₆₁Mg₃₉ oxide", "nominal_atomic_percent": {"Mg": 13.38, "O": 65.69, "Ta": 20.93}, "how_its_cells_were_made": "The learned potential PET-MAD-S 1.6 cooled 6 melts of about 97 atoms (starting temperature 3900 to 4400 K) at 86 to 97 K/ps, with its pressure corrected to DFT's, to 45% of their starting temperature, and then to 300 K in a few ps. VASP, in r²SCAN+rVV10 without spin, then relaxed each glass's atoms and volume at 0 K. Springs kept the hot anions from pairing. So fast a quench leaves more disorder than a real glass has, and the composition may really crystallise or unmix.", "cell": "Number 6 of 6. One cell's values scatter about the glass's.", "atoms_in_the_cell": {"Mg": 13, "O": 63, "Ta": 20}, "structure": {"method": "A learned potential's quench, last relaxed in r²SCAN+rVV10 by our DFT code.", "cubic_cell_side_angstrom": 10.789, "positions_angstrom": {"Mg": [[7.88, 7.93, 3.25], [9.88, 5.65, 5.23], [0.03, 1.11, 2.18], [7.01, 10.71, 5.29], [1.71, 8.96, 6.81], [7.44, 1.64, 2.26], [2.68, 8.27, 9.54], [10.41, 4.82, 8.52], [5.3, 9.0, 10.78], [1.31, 10.75, 4.55], [8.87, 4.6, 2.26], [7.19, 0.06, 8.51], [6.13, 2.94, 5.57]], "O": [[2.75, 0.88, 3.4], [5.83, 4.53, 4.59], [5.63, 0.86, 7.4], [0.94, 5.88, 5.7], [0.15, 9.84, 7.7], [0.75, 6.88, 2.07], [3.23, 3.57, 2.9], [2.3, 8.12, 3.34], [3.14, 10.16, 7.93], [4.66, 7.92, 9.14], [5.05, 1.87, 1.73], [10.47, 1.22, 0.25], [0.77, 2.35, 3.84], [7.0, 1.88, 9.52], [2.03, 7.36, 7.85], [9.57, 3.41, 9.41], [9.29, 7.87, 6.83], [2.22, 1.27, 6.03], [4.49, 9.64, 2.83], [10.73, 2.89, 6.49], [8.45, 9.47, 4.45], [4.11, 6.67, 2.88], [6.79, 8.64, 1.47], [1.5, 4.46, 8.11], [4.56, 0.04, 10.22], [3.57, 8.24, 0.63], [8.21, 3.06, 1.16], [7.84, 2.0, 5.54], [9.66, 7.17, 4.03], [1.13, 1.42, 8.72], [9.38, 8.18, 1.65], [2.65, 3.78, 5.92], [9.94, 9.07, 10.26], [3.02, 5.21, 0.88], [7.99, 0.38, 0.88], [9.9, 5.39, 0.83], [6.48, 0.7, 3.62], [1.75, 10.12, 10.19], [2.91, 9.7, 5.35], [2.81, 2.13, 0.27], [7.13, 9.26, 9.71], [6.62, 7.12, 6.98], [9.71, 6.58, 9.28], [6.96, 6.02, 9.26], [4.86, 3.62, 10.06], [0.51, 8.88, 5.21], [10.33, 0.52, 5.44], [3.55, 2.01, 8.22], [0.32, 10.08, 2.84], [1.42, 7.13, 10.59], [5.49, 4.56, 1.76], [3.58, 7.02, 5.63], [4.07, 5.34, 7.8], [5.21, 9.84, 5.5], [7.59, 6.0, 2.73], [5.96, 7.58, 4.15], [9.37, 4.1, 4.16], [4.49, 1.77, 4.94], [9.06, 0.58, 9.08], [8.03, 10.28, 6.91], [6.11, 3.69, 7.38], [9.03, 5.2, 7.03], [9.19, 1.55, 3.17]], "Ta": [[8.83, 2.14, 10.42], [4.05, 3.61, 1.02], [2.67, 6.98, 1.59], [1.55, 2.71, 7.34], [2.56, 2.65, 4.33], [5.44, 6.5, 8.29], [5.85, 5.73, 3.26], [8.35, 6.67, 7.88], [10.74, 10.62, 9.38], [3.97, 0.23, 6.48], [10.4, 7.03, 0.32], [9.53, 2.31, 4.83], [2.96, 0.78, 9.77], [4.68, 0.69, 3.12], [0.25, 8.27, 3.38], [4.15, 8.34, 4.32], [8.15, 9.4, 0.48], [9.49, 9.64, 5.99], [2.42, 5.89, 6.75], [5.49, 2.57, 8.62]]}}, "density": {"method": "The volume that VASP's r²SCAN+rVV10 gave after the learned potential's quench.", "known_error": "It was 4% from the measured density (root mean square) in 45 oxide glasses and dense films.", "g_per_cm3": 6.54}, "thermal_conductivity": {"method": "Calculated by the harmonic theory of Allen and Feldman, in r²SCAN+rVV10 without spin, by our plane-wave PAW DFT code. That relaxed the cell's atoms again at its volume, to 0.003 eV/Å, and found its force constants by perturbation theory, at 500 eV and Γ. They were interpolated to 4×4×4 wavevectors, with the long-ranged forces of the Born charges. A mode's diffusivity sums its couplings to the others by the heat flux, and we gave that sum's delta function a Gaussian's standard deviation of 1.2 meV, which is four spacings of the lower half of the modes. The modes have Bose–Einstein statistics, and the structure is frozen at every temperature. Anharmonicity, the long free paths of sound waves, any electrons' heat and a film's interfaces are left out.", "known_error": "It usually reads low, and it failed its check on films. For about 55 bulk oxide glasses at room temperature, it gave a median 0.8 of the measured value, and 0.65 to 1.1 for eight in ten. About a quarter of those were measured as diffusivities, which we multiplied by our own heat capacities. For 19 oxide and nitride films the median was 0.8 too, but that range was 0.5 to 1.6, and it predicted the changes between one laboratory's films no better than assuming none. In–Zn and In–Ga–Zn oxides read 0.45 to 0.75, and no oxide of Hf or Zr could be checked. Other temperatures are nearly unchecked, and the cold values can be much lower still, as Si₃N₄'s was at 100 K.", "at_300_k_w_per_m_k": 0.724, "along_x_y_and_z_at_300_k_w_per_m_k": [0.746, 0.7, 0.725], "by_temperature_w_per_m_k": {"100 K": 0.351, "150 K": 0.491, "200 K": 0.594, "250 K": 0.669, "300 K": 0.724, "400 K": 0.794, "500 K": 0.834, "600 K": 0.858}}, "dielectric_response": {"method": "Perturbation theory in r²SCAN+rVV10 by our DFT code, on a shifted 2×2×2 mesh, with the ions' part from the harmonic modes at Γ. One soft mode can dominate that part in a cell.", "known_error": "These weren't themselves checked against measurements. In 356 oxide cells both constants were a median 2% above those of a method in VASP, whose static constant erred by about 25% against measured oxides. That one was 1.6 to 1.8 times too high for five of nine films with much La or Zr, and only 0.4 to 0.6 of the four highest measured constants, those of Nb₂O₅, SrTa₂O₆, LaLuO₃ and a bismuth borate.", "electronic_dielectric_constant": 3.71, "static_dielectric_constant": 14.8, "mean_born_charges_e": {"Mg": 2.27, "O": -2.18, "Ta": 5.4}}, "run_times": ["r²SCAN+rVV10 relaxation, perturbation theory with a field and Allen–Feldman sums in our DFT code (96 atoms): 407 s on 16 vCPUs (AMD EPYC)."]}